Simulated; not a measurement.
{"formula": "Ca2ZnSnF8", "space_group": "P2/m", "property": "spin–orbit splittings at the band edges", "method": {"name": "r²SCAN with spin–orbit coupling", "program": "dft", "known_error": "In our tests on 11 semiconductors with no atom heavier than tellurium, r²SCAN's split-off energies were typically 5% under the measured ones (in Carrier and Wei, arXiv:cond-mat/0403409), while its gaps are usually too narrow, and its spin splittings have had only one test against measurement (Sakano et al., arXiv:1205.3005)."}, "notes": ["The bands, and so the gap, were made self-consistent with spin–orbit coupling, with no atom moved.", "The crystal has an inversion, which with time reversal keeps every level twofold, so no band's spins are split.", "Coordinates of k are in the reciprocal axes of the conventional cell.", "The remaining notes are on the crystal's structure and ground state.", "The gap of a halide in r²SCAN is typically 25 to 35% too narrow, by our tests."], "values": {"r²SCAN_gap_without_the_coupling_eV": 3.62, "r²SCAN_gap_with_the_coupling_eV": 3.59, "valence_top_at": "zone-boundary point k = (0.5, 0, −0.5)", "conduction_bottom_at": "zone-boundary point k = (0, 0, 0.5)", "valence_spin_splitting_meV": 0, "valence_spin_splitting_coefficient_α_eV_Å": 0, "conduction_spin_splitting_meV": 0, "conduction_spin_splitting_coefficient_α_eV_Å": 0}, "structure": {"cell": {"a": 3.99, "b": 7.558, "c": 5.386, "beta": 95.33}, "sites": [["Ca", "2i", 0, 0.2359, 0], ["Zn", "1g", 0.5, 0, 0.5], ["Sn", "1h", 0.5, 0.5, 0.5], ["F", "2m", 0.0674, 0, 0.2678], ["F", "2n", 0.0079, 0.5, 0.7663], ["F", "4o", 0.4597, 0.2233, 0.7468]], "relaxed_in": "r²SCAN", "starting_structure": "a calculated one from the Alexandria database"}, "ground_state": {"method": "r²SCAN", "program": "dft", "energy_above_hull_meV_per_atom": 101, "magnetic_order": "none"}, "notes_on_the_results": {"notes": ["Without the coupling, neither edge is a threefold level that lies clear of the other bands, so no split-off energy is given."]}, "run_times": {"this_property": ["r²SCAN+SOC single point with band energies (12 atoms, 60 k-points, with a search for the band edges over many further k-points): 11 s on 16 vCPUs (Intel Xeon)."]}}